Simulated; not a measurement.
{"material": "amorphous SiO₂/largely crystalline HfO₂ with an oxide layer of 75% Sc and 25% Mo", "family": "dipole layers between amorphous silica and largely crystalline hafnia", "design": {"dopant": "Sc", "codopant": "Mo", "share": 25}, "added_cations_1e14_per_cm2": {"Mo": 1.81, "Sc": 5.44}, "method": "Learned potentials made this structure. NEP89 quenched the two films, and PET-MAD relaxed them, and then, with every mass set to 25 u, melted the middle of the stack at 5000 K, held it at 3200 K for 4.5 ps, cooled it to 1400 K in 9 ps and then to 100 K, and relaxed it. r²SCAN at 500 eV (PAW, Γ point, dipole correction) then relaxed it for up to 12 steps, towards 0.12 eV/Å. Atoms tagged 0 stayed where the potentials put them, and those tagged 2 moved as one body. The undoped stacks' and crystalline oxides' values were calculated beforehand in the DFT code, with the same PAW files. A threshold shift is the vacuum step of a blank, which is the same stack with a layer of HfO₂, less this stack's.", "check_against_measurements": "This method missed its check: for six elements, differences between mean shifts were 0.32 V off, where 0.25 was allowed and predicting no change gives 0.44. That supports a large change's direction, and not its size. The other quantities are unchecked. No measured shift was compared for Mo. Measured with Sc alone, in other stacks: −0.05 V for a whole film of its oxide, with fixed charge taken out (Adachi et al., ECS Transactions 11(4), 157, 2007).", "limits": "There is no silicon channel, gate metal or fixed charge, and the layer was put at the interface by hand. The potentials have no explicit long-range electrostatics. PET-MAD's energies favour large dipoles more than r²SCAN's do, so it probably exaggerates differences between layers. The slab's free faces can set its gap. The melt's height is fixed by an assumed volume for each oxide, which the added thickness mostly repeats.", "note": "This is one small glass. Its step scatters from glass to glass by 0.6 to 1.2 V, depending on the layer, so only the mean of many is a prediction. A state's shares are as the DFT code divides it among the atoms, and another division would give other shares.", "zero_of_the_shifts": "The blank only adds HfO₂ to HfO₂, which should shift nothing, yet its vacuum step lies 0.26 ± 0.05 V from that of the stack with no layer, for an unknown cause. So the zero of these shifts is unsure by about that much, and those from the blank were mostly more negative than the measured ones. This layer's mean shift is negative from the blank and positive from the stack with no layer, so the calculation doesn't show which way it moves a threshold.", "threshold_shift_of_all_cells_V": {"mean": -0.052, "standard_error": 0.078, "cells": 125, "mean_from_the_stack_with_no_layer": 0.204}, "r2SCAN": {"vacuum_step_hafnia_less_silica_eV": -1.593, "slab_gap_eV": 2.106, "highest_filled_state_shares": {"O": 0.93, "Si": 0.0, "Hf": 0.05, "Sc": 0.01, "Mo": 0.0}, "lowest_empty_state_shares": {"O": 0.38, "Si": 0.0, "Hf": 0.02, "Sc": 0.05, "Mo": 0.56}, "threshold_shift_V": 0.567, "largest_force_left_eV_per_angstrom": 0.089, "dopants": {"Mo": {"effective_coordination_number": 4.2, "oxygen_bond_angstrom": 1.821, "share_of_its_oxygens_on_Si": 0.0, "share_of_its_oxygens_on_Hf": 0.44}, "Sc": {"effective_coordination_number": 5.45, "oxygen_bond_angstrom": 2.105, "share_of_its_oxygens_on_Si": 0.21, "share_of_its_oxygens_on_Hf": 0.71}}, "Si_O_Si_bridges": 45, "oxygens_on_one_Si": 6, "O_O_bonds": 0}, "structure_from_the_learned_potentials": {"cell_angstrom": [10.5, 10.5, 29.0], "elements": "O Si O Si O O O O O O Si O Si O O O O Si O Si O O O Si O O Si O O O O Si Si Si O O Si O Si O O O O O O O Si Si Si O Si O Si Si O Si O O O O Si O Si Si O O O O O O Si O O Hf O O O O O O O Hf O O Hf O O Hf Hf Hf Hf O O O O O Hf O O O O O Hf O Hf Hf Hf O Hf O Hf Hf O O O Hf O Hf Hf O O O O Hf O O O O O O Hf O O Hf O O Hf O O Hf Hf O O O O Sc Sc Sc O O Sc O O O O O O Sc O O O O O Mo Sc Mo O", "tags": "10001100010110110101101110011001111100011100111000100111100001000000010011211212221112221112221121211221212112211211211221221222211222112112221111111111111111111111111", "positions_angstrom": [[1.51, 3.52, 9.761], [8.499, 0.38, 6.299], [6.005, 5.307, 7.891], [9.253, 5.872, 6.834], [4.835, 1.283, 16.241], [6.784, 3.775, 10.021], [2.183, 1.842, 8.08], [8.112, 10.235, 7.742], [0.698, 2.908, 6.159], [6.198, 8.942, 9.072], [9.8, 2.844, 7.006], [10.496, 7.0, 10.463], [1.017, 2.063, 9.175], [5.594, 0.103, 7.272], [2.896, 3.905, 11.807], [8.89, 0.486, 11.254], [1.512, 9.627, 7.748], [6.413, 8.312, 10.54], [10.091, 1.973, 8.343], [9.235, 7.597, 9.583], [4.251, 3.801, 9.466], [7.318, 10.379, 5.287], [6.773, 0.925, 9.643], [2.912, 4.256, 10.23], [6.653, 9.592, 11.55], [7.854, 5.862, 6.002], [1.434, 7.113, 5.984], [0.421, 9.287, 11.757], [2.925, 8.447, 9.666], [1.994, 0.681, 5.719], [9.397, 4.352, 7.372], [0.76, 7.704, 11.747], [10.192, 10.231, 10.653], [2.506, 4.083, 13.335], [0.141, 7.004, 13.048], [5.043, 7.487, 10.966], [5.011, 2.874, 6.084], [5.503, 6.865, 5.784], [4.252, 7.87, 5.791], [7.805, 7.442, 10.41], [2.381, 7.485, 11.914], [0.798, 0.867, 10.247], [9.069, 6.907, 8.097], [4.816, 9.271, 5.076], [9.65, 9.184, 9.514], [3.002, 5.868, 10.051], [6.824, 3.464, 11.672], [2.5, 8.381, 8.14], [2.096, 2.129, 6.475], [8.59, 2.023, 6.276], [3.435, 7.29, 10.689], [5.71, 4.23, 5.503], [5.738, 3.947, 8.767], [0.408, 5.857, 14.126], [8.14, 3.925, 12.515], [7.27, 0.565, 11.158], [9.497, 5.611, 14.851], [1.685, 7.072, 7.604], [0.053, 6.23, 5.866], [9.991, 10.393, 5.993], [1.025, 9.971, 6.218], [5.56, 4.145, 12.4], [6.66, 10.376, 8.454], [6.28, 5.552, 6.29], [3.852, 8.416, 7.258], [5.303, 1.534, 5.202], [3.381, 3.003, 6.05], [5.571, 2.79, 7.628], [1.128, 8.597, 5.39], [1.156, 1.307, 16.047], [5.718, 0.02, 5.649], [2.946, 6.941, 5.299], [6.457, 2.71, 14.748], [4.641, 9.291, 18.643], [6.417, 9.187, 22.105], [8.215, 2.61, 19.769], [1.283, 6.448, 15.371], [6.414, 3.94, 22.106], [8.186, 0.122, 20.29], [8.167, 3.614, 23.917], [8.167, 8.866, 23.918], [4.665, 5.055, 22.4], [6.385, 0.172, 18.353], [1.168, 0.102, 20.158], [9.999, 1.477, 19.824], [9.916, 9.188, 22.101], [1.173, 1.172, 23.864], [8.165, 10.303, 22.391], [6.365, 6.699, 19.814], [2.922, 1.4, 19.805], [2.786, 2.364, 16.15], [9.919, 1.214, 21.91], [4.667, 1.172, 23.864], [2.913, 3.941, 22.107], [6.726, 1.832, 11.963], [6.39, 8.124, 18.121], [4.667, 10.302, 22.392], [4.604, 0.05, 20.262], [1.164, 3.612, 23.924], [0.602, 8.62, 16.588], [8.015, 7.947, 20.204], [6.416, 6.464, 21.915], [2.915, 7.718, 23.496], [8.166, 5.355, 20.026], [2.915, 2.465, 23.491], [4.661, 4.116, 18.534], [9.916, 2.468, 23.492], [2.958, 5.417, 18.265], [8.047, 9.319, 18.72], [1.162, 8.865, 23.918], [1.166, 5.053, 22.399], [1.259, 4.102, 18.583], [8.483, 3.009, 16.204], [2.918, 1.218, 21.904], [4.691, 7.888, 20.064], [1.313, 9.264, 18.243], [4.662, 3.612, 23.92], [9.851, 6.691, 19.793], [3.021, 5.753, 16.174], [9.919, 3.937, 22.105], [8.159, 1.175, 23.862], [1.128, 5.342, 20.253], [1.172, 6.425, 23.868], [1.165, 10.304, 22.391], [5.951, 5.624, 18.098], [2.92, 6.468, 21.912], [2.914, 9.193, 22.11], [9.916, 6.464, 21.914], [8.168, 6.424, 23.87], [7.762, 0.541, 16.109], [6.505, 1.548, 19.836], [6.414, 1.215, 21.906], [4.667, 8.862, 23.918], [6.417, 7.716, 23.496], [1.23, 2.636, 20.058], [4.737, 5.268, 20.26], [9.916, 7.72, 23.494], [4.77, 2.589, 19.919], [3.048, 8.116, 18.098], [6.414, 2.467, 23.49], [8.168, 5.054, 22.397], [4.666, 6.422, 23.874], [2.969, 2.78, 18.222], [2.979, 0.112, 18.209], [7.594, 7.935, 15.797], [9.806, 1.456, 16.596], [8.17, 4.182, 14.456], [2.864, 6.822, 19.824], [10.261, 5.472, 18.105], [8.062, 5.73, 17.01], [5.069, 4.181, 14.254], [10.164, 2.792, 18.137], [3.34, 5.299, 14.093], [0.94, 4.455, 13.491], [6.577, 5.432, 14.886], [1.72, 4.061, 16.431], [9.766, 0.152, 18.213], [8.458, 4.066, 18.208], [4.763, 6.904, 16.098], [9.368, 7.919, 18.2], [4.336, 4.11, 16.349], [3.116, 2.815, 14.165], [6.437, 2.874, 17.889], [6.591, 6.639, 16.354], [9.901, 6.992, 16.51], [6.547, 1.798, 16.297], [1.054, 7.881, 19.714]]}, "structure_after_r2SCAN": {"cell_angstrom": [10.5, 10.5, 29.0], "elements": "O Si O Si O O O O O O Si O Si O O O O Si O Si O O O Si O O Si O O O O Si Si Si O O Si O Si O O O O O O O Si Si Si O Si O Si Si O Si O O O O Si O Si Si O O O O O O Si O O Hf O O O O O O O Hf O O Hf O O Hf Hf Hf Hf O O O O O Hf O O O O O Hf O Hf Hf Hf O Hf O Hf Hf O O O Hf O Hf Hf O O O O Hf O O O O O O Hf O O Hf O O Hf O O Hf Hf O O O O Sc Sc Sc O O Sc O O O O O O Sc O O O O O Mo Sc Mo O", "tags": "10001100010110110101101110011001111100011100111000100111100001000000010011211212221112221112221121211221212112211211211221221222211222112112221111111111111111111111111", "positions_angstrom": [[1.512, 3.518, 9.756], [8.499, 0.38, 6.299], [6.005, 5.307, 7.891], [9.253, 5.872, 6.834], [4.714, 1.315, 16.224], [6.774, 3.774, 10.028], [2.183, 1.842, 8.08], [8.112, 10.235, 7.742], [0.698, 2.908, 6.159], [6.209, 8.941, 9.074], [9.8, 2.844, 7.006], [10.498, 7.006, 10.457], [1.016, 2.062, 9.173], [5.594, 0.103, 7.272], [2.839, 3.979, 11.813], [8.892, 0.496, 11.274], [1.512, 9.627, 7.748], [6.414, 8.311, 10.541], [10.091, 1.973, 8.343], [9.229, 7.594, 9.583], [4.254, 3.802, 9.483], [7.318, 10.379, 5.287], [6.778, 0.924, 9.643], [2.906, 4.27, 10.223], [6.659, 9.592, 11.548], [7.854, 5.862, 6.002], [1.434, 7.113, 5.984], [0.423, 9.291, 11.752], [2.913, 8.457, 9.671], [1.994, 0.681, 5.719], [9.397, 4.352, 7.372], [0.753, 7.705, 11.744], [10.183, 10.234, 10.652], [2.402, 4.11, 13.331], [0.115, 7.042, 13.055], [5.034, 7.499, 10.964], [5.011, 2.874, 6.084], [5.503, 6.865, 5.784], [4.252, 7.87, 5.791], [7.803, 7.433, 10.416], [2.369, 7.464, 11.908], [0.792, 0.862, 10.24], [9.069, 6.907, 8.097], [4.816, 9.271, 5.076], [9.624, 9.188, 9.523], [3.003, 5.881, 10.02], [6.798, 3.46, 11.676], [2.5, 8.381, 8.14], [2.096, 2.129, 6.475], [8.59, 2.023, 6.276], [3.427, 7.292, 10.68], [5.71, 4.23, 5.503], [5.738, 3.947, 8.767], [0.309, 5.878, 14.128], [8.107, 3.928, 12.523], [7.268, 0.57, 11.156], [9.377, 5.668, 14.828], [1.685, 7.072, 7.604], [0.053, 6.23, 5.866], [9.991, 10.393, 5.993], [1.025, 9.971, 6.218], [5.527, 4.136, 12.399], [6.66, 10.376, 8.454], [6.28, 5.552, 6.29], [3.852, 8.416, 7.258], [5.303, 1.534, 5.202], [3.381, 3.003, 6.05], [5.571, 2.79, 7.628], [1.128, 8.597, 5.39], [1.026, 1.33, 16.071], [5.718, 0.02, 5.649], [2.946, 6.941, 5.299], [6.358, 2.721, 14.702], [4.519, 9.254, 18.652], [6.289, 9.168, 22.102], [8.08, 2.581, 19.743], [1.172, 6.447, 15.391], [6.286, 3.921, 22.103], [8.065, 0.096, 20.288], [8.039, 3.595, 23.914], [8.039, 8.846, 23.915], [4.536, 5.035, 22.397], [6.25, 0.136, 18.357], [1.035, 0.081, 20.154], [9.869, 1.462, 19.819], [9.787, 9.169, 22.098], [1.045, 1.153, 23.862], [8.037, 10.284, 22.388], [6.247, 6.665, 19.81], [2.802, 1.381, 19.797], [2.669, 2.364, 16.137], [9.79, 1.194, 21.907], [4.539, 1.153, 23.861], [2.785, 3.922, 22.104], [6.709, 1.827, 11.966], [6.279, 8.086, 18.138], [4.539, 10.283, 22.389], [4.48, 0.03, 20.261], [1.036, 3.593, 23.922], [0.491, 8.624, 16.595], [7.897, 7.92, 20.213], [6.288, 6.445, 21.912], [2.787, 7.699, 23.493], [8.046, 5.325, 20.017], [2.787, 2.446, 23.489], [4.537, 4.098, 18.527], [9.788, 2.448, 23.49], [2.836, 5.401, 18.271], [7.925, 9.291, 18.724], [1.033, 8.846, 23.916], [1.038, 5.033, 22.396], [1.134, 4.082, 18.573], [8.357, 3.045, 16.218], [2.79, 1.199, 21.901], [4.576, 7.866, 20.073], [1.188, 9.25, 18.263], [4.533, 3.593, 23.917], [9.73, 6.671, 19.792], [2.912, 5.762, 16.19], [9.791, 3.918, 22.103], [8.031, 1.156, 23.859], [1.002, 5.316, 20.252], [1.044, 6.405, 23.865], [1.036, 10.285, 22.388], [5.843, 5.583, 18.093], [2.792, 6.449, 21.909], [2.786, 9.173, 22.107], [9.787, 6.445, 21.912], [8.04, 6.405, 23.867], [7.62, 0.58, 16.122], [6.372, 1.512, 19.83], [6.286, 1.195, 21.903], [4.539, 8.842, 23.915], [6.289, 7.697, 23.494], [1.11, 2.611, 20.05], [4.608, 5.246, 20.256], [9.788, 7.701, 23.491], [4.648, 2.567, 19.911], [2.919, 8.081, 18.112], [6.286, 2.448, 23.487], [8.04, 5.035, 22.394], [4.538, 6.402, 23.871], [2.851, 2.764, 18.215], [2.858, 0.092, 18.212], [7.436, 7.969, 15.78], [9.673, 1.462, 16.594], [8.078, 4.192, 14.46], [2.743, 6.793, 19.832], [10.146, 5.464, 18.101], [7.956, 5.773, 17.023], [4.974, 4.214, 14.236], [10.027, 2.79, 18.146], [3.232, 5.317, 14.108], [0.834, 4.474, 13.496], [6.489, 5.437, 14.888], [1.611, 4.06, 16.43], [9.639, 0.142, 18.203], [8.328, 4.058, 18.204], [4.66, 6.894, 16.126], [9.259, 7.911, 18.207], [4.221, 4.11, 16.337], [2.99, 2.833, 14.158], [6.311, 2.861, 17.879], [6.485, 6.648, 16.352], [9.811, 7.0, 16.517], [6.413, 1.846, 16.266], [0.931, 7.852, 19.719]]}, "run_times": ["melt and quench of 2 cells with the learned potential PET-MAD, 64 runs (167 atoms): 2,486 to 5,265 s each on 4 vCPUs (AMD EPYC, Intel Xeon).", "r²SCAN relaxation, 127 runs (167 atoms): 100 to 968 s each on 16 vCPUs (AMD EPYC, Intel Xeon).", "HSE06 single point, 4 runs (167 atoms): 435 to 449 s each on 16 vCPUs (AMD EPYC)."]}